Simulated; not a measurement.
{"formula": "CsGeB3O7", "space_group": "Pna2_1", "property": "the gap and the moments in a hybrid functional", "method": {"name": "a hybrid functional, starting from the crystal as relaxed in r²SCAN", "program": "dft", "settings": {"hybrid": "B3LYP"}, "run_in": "B3LYP", "as_run": ["The DFT code calculated the crystal as relaxed in r²SCAN, with no atom moved, in B3LYP, which has 20% exact exchange at every range, with parameters fitted to molecules."], "in_general": "Bands and any moments are made self-consistent in the hybrid from the ground state's magnetic order, with atoms held and without spin–orbit coupling. The less a crystal screens, the more exact exchange it needs. In our tests against 125 nonmagnetic solids' measured gaps, HSE06 was mostly nearer where PBE0 gave under 5 eV, which averaged 0.5 too wide. PBE0 was nearer above. Beyond 6.5 eV both fell short. The DFT code gives the levels and the moments, and our own scripts find the band edges among them."}, "notes": ["The DFT code calculated the crystal as relaxed in r²SCAN, with no atom moved, in B3LYP, which has 20% exact exchange at every range, with parameters fitted to molecules."], "structure": {"cell": {"a": 9.58, "b": 9.855, "c": 7.018}, "sites": [["Cs", "4a", 0.0035, 0.1723, 0], ["Ge", "4a", 0.2275, 0.3891, 0.4876], ["B", "4a", 0.0411, 0.718, 0.9531], ["B", "4a", 0.1517, 0.5644, 0.1919], ["B", "4a", 0.1733, 0.509, 0.8612], ["O", "4a", 0.0744, 0.6741, 0.1477], ["O", "4a", 0.0932, 0.6159, 0.8129], ["O", "4a", 0.1043, 0.8507, 0.9147], ["O", "4a", 0.1095, 0.2625, 0.4307], ["O", "4a", 0.1856, 0.5459, 0.3802], ["O", "4a", 0.1997, 0.4767, 0.0523], ["O", "4a", 0.2356, 0.4222, 0.7346]], "relaxed_in": "r²SCAN", "starting_structure": "a measured one from the Crystallography Open Database"}, "values": {"band_gap_by_B3LYP_in_eV": 6.97}, "notes_on_the_results": {"notes": ["Band gap (B3LYP): 6.97 eV, direct, at Γ. r²SCAN's own gap is 5.52 eV, and direct."]}, "run_times": {"this_calculation": ["B3LYP single point with band energies (48 atoms, 12 k-points, bands at 6 k-points): 58 s on 32 vCPUs (Intel Xeon)."]}}